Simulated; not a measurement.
{"formula": "Ba2US6", "space_group": "P4_2/nmc", "property": "electronic permittivity and Born charges", "method": {"name": "HSE06 perturbation theory, with the ions held, on the structure from r²SCAN+rVV10, in its magnetic order and averaged over that order's domains", "program": "dft", "known_error": "In our tests of HSE06 on 15 magnetic insulators, beside four in which it gave no value or didn't finish, the electronic permittivity was typically 6% from the measured one, and no crystal's mean error was much over 10%, except in two compounds of Eu, whose values were 20 and 51% too high."}, "notes": ["The indices and the reflectance, at normal incidence, hold well below the gap and above the vibrations, and the polarisability is by Clausius and Mossotti's relation. A single permittivity is a mean over directions, and the single index and the reflectance follow from the mean electronic permittivity. The principal indices are listed lowest first, and the birefringence is their spread.", "Tensors have x along a and y in the plane of a and b, and a Born tensor is that of the atom at its site's listed position, with a row for each direction of the field. An element's sites are numbered in the structure's order.", "The structure's stability wasn't tested in HSE06.", "The values leave out spin–orbit coupling.", "The remaining notes are on the crystal's structure and ground state.", "A partly filled 5f shell has several states in r²SCAN, and a calculation can end in one that is up to 0.1 eV per atom above the lowest, with another gap and another ranking of the magnetic orders.", "The ground state's moments on uranium are the spins alone, without the orbital moments that spin–orbit coupling brings. The real moments on uranium, and their order, may be quite different, or they may vanish.", "r²SCAN puts the filled 5f levels of uranium too high and the empty ones too low, so the real gap may be much wider than r²SCAN's.", "With spin–orbit coupling a gap in r²SCAN+rVV10 is usually too narrow, so it needn't be nearer the real one than the gap without.", "r²SCAN+rVV10 can choose the wrong magnetic order, or give one to a crystal that really has none."], "caution": "Some of these results are doubtful; see the notes after them.", "structure": {"origin_choice": 2, "cell": {"a": 5.444, "c": 15.74}, "sites": [["Ba", "4c", 0.75, 0.25, 0.116], ["U", "2a", 0.75, 0.25, 0.75], ["S", "4d", 0.25, 0.25, 0.2274], ["S", "8g", 0.25, 0.559, 0.4166]], "relaxed_in": "r²SCAN+rVV10", "starting_structure": "a measured one from the Crystallography Open Database"}, "values": {"electronic_permittivity": 7.62, "refractive_index": 2.76, "principal_refractive_indices": [2.272, 2.975, 2.975], "birefringence": 0.702, "reflectance_below_the_gap": 0.219, "electronic_polarisability_Å3_per_formula_unit": 38.3, "electronic_permittivity_tensor": [[8.85, 0, 0], [0, 8.85, 0], [0, 0, 5.16]], "born_charges_e": [{"site": "Ba", "mean": 2.9, "tensor": [[3.81, 0, 0], [0, 2.11, 0], [0, 0, 2.77]]}, {"site": "U", "mean": 11.73, "tensor": [[15.41, 0, 0], [0, 15.41, 0], [0, 0, 4.35]]}, {"site": "S1", "mean": -3.71, "tensor": [[-1.94, 0, 0], [0, -7.96, 0], [0, 0, -1.21]]}, {"site": "S2", "mean": -2.53, "tensor": [[-2.28, 0, 0], [0, -3.44, 3.46], [0, 0.66, -1.87]]}]}, "ground_state": {"method": "r²SCAN+rVV10", "program": "dft", "energy_above_hull_meV_per_atom": 0, "magnetic_order": "ferromagnetic", "kind_of_order_is_decided_in_this_method": false}, "notes_on_the_results": {"notes": ["For one entry of the Born tensor of the site U, r²SCAN+rVV10 gives 6.50 e and HSE06 gives 15.41 e. So large a difference is rare in our runs, and either calculation's Born charges may be far off, as may any figure that rests on them.", "The field's k-mesh was a little too coarse. So HSE06's response is corrected by half of the change that PBEsol+U shows from that mesh to a converged one, since HSE06's electronic permittivity changed by about that share in our tests. Uncorrected, the mean electronic permittivity is 7.63.", "Where the gap without exact exchange is narrow or closed, as it is here, HSE06's electronic permittivity can be far off.", "The remaining notes are on the crystal's structure and ground state.", "The magnetic order is undecided, since the lowest states are too close to rank with confidence.", "A distortion to a lower symmetry strains the crystal by up to 0.5% and shifts atoms by up to 0.02 Å, which is averaged out in the structure that is given."]}, "run_times": {"this_property": ["HSE06 single point (18 atoms, 18 k-points, spin-polarised): 14 min on 16 vCPUs (Intel Xeon).", "HSE06 DFPT permittivity and Born charges with their ground state (18 atoms, 18 k-points, spin-polarised): 2.8 h on 32 vCPUs (Intel Xeon).", "PBEsol+U single point, 4 runs (18 atoms, spin-polarised): from 22 s (12 k-points, light settings) to 61 s (18 k-points) on 4 vCPUs, summing to 2.6 min.", "PBEsol+U single point (18 atoms, 100 k-points, spin-polarised): 33 s on 16 vCPUs (Intel Xeon).", "PBEsol+U search for the lowest filling of the orbitals, 2 runs (18 atoms, 9 k-points, spin-polarised, light settings): 35 s to 3.2 min each on 4 vCPUs.", "PBEsol+U single point with band energies, 3 runs (18 atoms, 100 k-points, spin-polarised): from 57 s (bands at 49 k-points) to 68 s (bands at 43 k-points) on 16 vCPUs (Intel Xeon), summing to 3.1 min.", "PBEsol+U DFPT permittivity and Born charges with their ground state, 2 runs (18 atoms, spin-polarised): 5.3 min (18 k-points) and 13 min (50 k-points, 144-point k-mesh for the field's response in a reduced basis) on 16 vCPUs (Intel Xeon).", "Together these used 100 vCPU-hours."]}}